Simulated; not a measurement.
{"fragment": "CH3NC(CH2)NCH3", "formula": "C4H8N2", "face": "MnP-type RhSi(011)", "about": "Part of a network of reactions for the thermal atomic layer deposition of RhSi on itself. The slab was cut from the crystal at rev-vdW-DF2's lattice (a = 5.570, b = 3.107, c = 6.393 Å), and is 7.0 Å thick, with its lowest 50% of atoms held and Si outermost. In rev-vdW-DF2 it had the lowest surface energy of 38 endings of 9 low-index faces that aren't polar, each in its smallest cell, at chemical potentials midway between those of the film's equilibria with its two neighbouring solids. In rev-vdW-DF2's tests of this slab with Cl, CO and an adatom, a finer k-mesh than the energies' moved an energy of adsorption by up to 0.02 eV (1.2%), and more held layers by 0.05 eV (3.8%), where the percentages are of those energies' mean size. The film is taken to be this form of the crystal, though it may grow in another, or be amorphous.", "method": "Plane-wave PAW DFT. rev-vdW-DF2 made the structures and vibrations, from starts that learned potentials proposed, and r²SCAN+rVV10, optB88-vdW and RPBE are single points on those structures. optB88-vdW is close kin to rev-vdW-DF2, so their agreement shows little, and RPBE has no dispersion, so it binds large fragments too weakly. A star marks what is adsorbed. Each fragment is alone in its cell on a clean face, where a film that grows is crowded and rough. Energies are electronic, with no zero-point energy unless they say so. The slab is Rh48Si48, with its lowest 48 atoms held, in a cell of 1.58 nm² by 25 Å, with a dipole correction. Its k-mesh is 2×2 shifted for structures and 2×2 shifted for energies, which are extrapolated from a Gaussian smearing of 0.2 eV. Each energy had a search for lower electronic states. rev-vdW-DF2's also tested for a magnet, and the other methods have spin only where it found one. Free molecules and solids were relaxed in rev-vdW-DF2 too, in cells and meshes of their own, and each method has one cutoff for them and the slab. Atoms count as bonded within 1.22 times the sum of their covalent radii plus 0.1 Å, and hollows of different stacking aren't told apart. Wavenumbers are with the slab held still, so by the reduced mass the stretch of a bond to one of its atoms is too low, by up to about half where that atom is much the lighter.", "search": "The learned potential PET-MAD relaxed 112 starts, which were made by docking it at random sites. It then tried 96 changes to the lowest. Another learned potential relaxed 144 more starts. DFT relaxed 5 of the proposed structures.", "known_errors": ["Against 9 binding energies of H, O and small molecules on Ru, Rh and Ir, derived from measurements, the mean absolute error was 0.33 eV (29% of the mean size) in rev-vdW-DF2, 0.49 (43%) in r²SCAN+rVV10, 0.33 (29%) in optB88-vdW and 0.29 (25%) in RPBE. In rev-vdW-DF2, all of them were too strong. RPBE's error is mostly that of NH₃ and two alkanes, which it binds too weakly or not at all. In rev-vdW-DF2, 7 differences between them of over 0.2 eV (0.61 on average) were 25% off, and 100% had the right sign. So rev-vdW-DF2 missed our pass mark (0.2 eV and 25%, with differences under 50% off and 85% right in sign). Trends between faces are barely tested. No measured case had a halogen, a precursor or a large ligand, or was on Mo or a compound.", "A random 75 early fragments were searched again, about three times as hard and from another seed. In rev-vdW-DF2 that found a state over 0.1 eV lower (3% of a mean formation energy) in 6 of them, by at most 0.8 eV. The larger ones among them had had about 50 to 65 starts on PET-MAD, where later ones have 112."], "first_starts_that_became_something_else_on_PET-MAD": {"cyclo[C(NCH3)CH2N(CH3)]*": 2}, "formation_energy_eV": {"reaction": "4 CH4(g) + 2 NH3(g) → CH3NC(CH2)NCH3* + 7 H2(g)", "rev-vdW-DF2": 3.57, "r²SCAN+rVV10": 4.07, "optB88-vdW": 3.43, "RPBE": 5.68, "range": "2.25 eV, 54% of their mean size (0.64 eV without RPBE)", "signs": "agree"}, "in_rev-vdW-DF2": {"bonded": "C to 1 Rh; N to 1 Si (×2)", "bonds_to_the_slab_Å": {"C1–Rh(s)": [2.36], "N5–Si(s)": [1.81], "N10–Si(s)": [1.8]}, "own_bonds_Å": {"C1–C4": 1.4, "C4–N5": 1.39, "N5–C6": 1.47, "C4–N10": 1.42, "N10–C11": 1.47}, "bader_charge_e": -1.28, "bader_charges_e": {"C1": -0.11, "C4": 0.71, "N5": -1.37, "C6": 0.33, "N10": -1.36, "C11": 0.33}, "work_function_eV": {"clean": 4.84, "with_it": 4.46}, "d_band_centre_of_the_bonded_atoms_when_clean_eV": -2.07, "largest_move_of_a_slab_atom_Å": 0.26, "poses_and_their_eV_above_it_on_the_structures_mesh": [["C to 1 Rh; N to 1 Si (×2)", 0.0], ["N to 1 Si; N to 1 Rh and 1 Si", 0.04], ["N to 1 Rh and 1 Si (×2)", 0.08], ["C to 1 Rh; N to 1 Si (×2)", 0.08]], "structure_Å": "C1 0.00 0.00 1.62; H2 -0.30 1.04 1.71; H3 -0.78 -0.74 1.81; C4 1.34 -0.33 1.89; N5 1.73 -1.66 1.91; C6 2.93 -2.04 2.67; H7 3.02 -3.14 2.63; H8 2.82 -1.74 3.72; H9 3.85 -1.60 2.26; N10 2.34 0.67 1.95; C11 2.08 1.85 2.80; H12 1.22 2.45 2.48; H13 1.93 1.52 3.84; H14 2.97 2.50 2.76; Rh(s) 0.60 -0.23 -0.64; Si(s) 1.43 -2.30 0.24; Si(s) 2.77 0.92 0.22"}, "run_times": ["a search for a fragment's poses with the learned potential PET-MAD (110 atoms): 947 s on 16 vCPUs (Intel Xeon).", "relaxations with a learned potential, and not DFT (110 atoms): 26 s on one shared H100.", "rev-vdW-DF2 relaxation of a slab, 6 runs (96 to 110 atoms): 34 to 637 s each on 16 vCPUs (AMD EPYC).", "rev-vdW-DF2 single point on a slab, with a search for lower electronic states, 4 runs (96 to 110 atoms): 30 to 586 s each on 16 vCPUs (AMD EPYC, Intel Xeon).", "r²SCAN+rVV10 single point on a slab, with a search for lower electronic states, 2 runs (96 to 110 atoms): 138 to 214 s each on 16 vCPUs (AMD EPYC).", "optB88-vdW single point on a slab, with a search for lower electronic states, 2 runs (96 to 110 atoms): 26 to 39 s each on 16 vCPUs (AMD EPYC).", "RPBE single point on a slab, with a search for lower electronic states, 2 runs (96 to 110 atoms): 19 to 57 s each on 16 vCPUs (AMD EPYC, Intel Xeon).", "rev-vdW-DF2 force constants of an adsorbate by finite differences in the DFT code, 3 runs (110 atoms): 556 to 907 s each on 16 vCPUs (AMD EPYC)."]}